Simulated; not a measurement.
{"formula": "Ca2IrZn3Ga4", "space_group": "P-4m2", "property": "optical response and colour of a metal", "method": {"name": "r²SCAN", "program": "dft", "known_error": "In our tests on 21 metals, its reflectance near 633 nm missed the measured one by 4 percentage points in the median, but by 19 to 28 in copper, TiN and AuAl₂, and in an earlier test by 38 in VN."}, "notes": ["The spectrum is that of independent particles, without local fields or spin–orbit coupling. The free electrons' damping isn't calculated, but taken as 0.1 eV. The transitions between bands are smeared by 0.1 eV, and their lifetimes, which would smooth peaks and dips, are left out.", "A reflectance is a flat surface's at normal incidence, and the colour is that of its mirror reflection in daylight. They and ε are means over polarisations. The film is free-standing and has that mean ε, and the sunlight is AM1.5G. The sphere is far smaller than the wavelength, and a value for a range is a mean over photon energy.", "The lowest plasmon is taken as the first energy at which ε₁ rises through zero with an ε₂ under 2, or under 5 if that zero is sharp. The strongest peak of energy loss can lie far higher. Over 8 eV ε₁ often grazes zero, so the plasmon can be many eV wide, and another zero could have counted. Its energy hasn't been tested against measurement."], "structure": {"cell": {"a": 4.159, "c": 10.69}, "sites": [["Ca", "2g", 0, 0.5, 0.2467], ["Ir", "1a", 0, 0, 0], ["Zn", "1b", 0.5, 0.5, 0], ["Zn", "2g", 0, 0.5, 0.6389], ["Ga", "1c", 0.5, 0.5, 0.5], ["Ga", "1d", 0, 0, 0.5], ["Ga", "2g", 0, 0.5, 0.8703]], "relaxed_in": "r²SCAN", "starting_structure": "a calculated one from the Alexandria database"}, "values": {"unscreened_plasma_energy_of_free_electrons_eV": 5.31, "least_unscreened_plasma_energy_over_polarisations_eV": 3.28, "polarisation_of_plasmon_and_onset": "across c", "lowest_plasmon_eV": 13.72, "interband_onset_eV": null, "reflectance_percent": {"450 nm": 51, "550 nm": 61, "633 nm": 69, "650 nm": 70}, "permittivity_at_633_nm": {"ε1": -14, "ε2": 16}, "interband_ε2": {"0.5 eV": 60, "0.75 eV": 41, "1 eV": 42, "1.25 eV": 28, "1.5 eV": 22, "2 eV": 14, "3 eV": 11, "5 eV": 6.4}, "plasmonic_quality_−ε1/ε2_at_633_nm": 0.89, "colour_CIELAB": {"L*": 83, "a*": 2, "b*": 9, "C*": 9}, "sunlight_absorbed_by_an_opaque_piece_percent": 33, "daylight_through_a_10_nm_film_percent": 31, "width_of_hyperbolic_range_eV": 0.0, "absorption_of_a_small_sphere_in_water_um2_per_um3": {"400 to 700 nm": 19, "700 to 1350 nm": 4.4}, "mean_interband_ε2_from_800_to_2500_nm": 37}, "ground_state": {"method": "r²SCAN", "program": "dft", "energy_above_hull_meV_per_atom": 65, "magnetic_order": "none"}, "notes_on_the_results": {"notes": ["The free electrons' plasma energy is 5.31 eV (6.1 across c and 3.3 along c). The plasmon is given for light polarised across c, where the crystal conducts best. With the transitions between bands, the lowest plasmon lies at 13.72 eV, where that polarisation's ε₁ rises through zero and ε₂, with the free electrons' part, is 0.54.", "For light polarised across c, the ε₂ of the transitions between bands is already over 1 at 0.3 eV, the lowest energy that is looked at, so no onset is given. A clear window, in which it stays under 1 just above the plasmon, is looked for only where the plasmon lies under 5 eV.", "At 633 nm, by axis, ε is −18 + 18i across c and −6.3 + 11i along c. Depending on the polarisation, it reflects 74% across c and 59% along c, a contrast of 16 points by the unrounded values.", "The absorption of a small sphere of it in water has no strong, clear peak between 0.5 and 5 eV, but rises to 90 μm² per μm³ by 5 eV. The sphere's plasmon needs ε₁ near −3.5 and a small ε₂.", "From 2.53 eV to 3.36 eV, ε₁ is negative for one polarisation and positive for another, and that is the widest of several such stretches. But to count as hyperbolic it has to be larger in size than ε₂ in both, and no such range is 0.05 eV wide. Within that stretch it comes nearest at 2.92 eV, where ε is −4.3 + 10i across c and 3.1 + 11i along c."]}, "run_times": {"this_property": ["r²SCAN single point with independent-particle optics (10 atoms, 324 k-points, 162-point k-mesh for the optics, 135 bands, k·p interpolation between the k-points): 91 s on 4 vCPUs (AMD EPYC)."]}}